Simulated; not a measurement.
{"formula": "Ag5F8", "space_group": "C2/m", "property": "Bader charges", "method": {"name": "r²SCAN, with Bader's analysis of the density", "program": "our DFT code", "known_error": "In our tests on over 100 crystals, our DFT code's and VASP's mean charges of an element differed by 0.01 e in the median, and by about 0.3 e at most, in perchlorates, where our DFT code's match a calculation with all the electrons."}, "notes": ["Sites are numbered by element in the order of the structure's list, and are given only where an element's atoms differ by 0.05 e or more.", "A Bader charge is not an oxidation state: in a salt it's usually smaller, and in an alloy it also counts how the atoms share the space.", "Our own script averages the atoms' charges, and gives any maximum of the density on a bond between two like atoms of a non-metal or metalloid to those atoms.", "Electrons between the atoms, as in an electride, count as an atom's unless the density has a maximum there.", "The remaining notes are on the crystal's structure and ground state.", "Without a U, r²SCAN can turn an insulating oxide or halide with moments into a metal.", "r²SCAN can give a metal moments that are too large, or that the real one lacks, and can choose the wrong order."], "caution": "The crystal's structure or ground state is in some doubt; see the notes after the results.", "values": {"mean_charges_e": {"Ag": 1.07, "F": -0.67}, "charges_of_unlike_sites_e": {"Ag1": 1.32, "Ag2": 1.05, "Ag3": 0.95}, "mean_basin_volumes_Å3": {"Ag": 17.4, "F": 14.1}}, "structure": {"cell": {"a": 9.536, "b": 7.139, "c": 7.922, "beta": 132.01}, "sites": [["Ag", "2a", 0, 0, 0], ["Ag", "4h", 0, 0.2364, 0.5], ["Ag", "4i", 0.4184, 0, 0.0947], ["F", "4i", 0.205, 0, 0.6801], ["F", "4i", 0.3366, 0, 0.3155], ["F", "8j", 0.0498, 0.2052, 0.8643]], "relaxed_in": "r²SCAN", "starting_structure": "a calculated one from the Alexandria database"}, "ground_state": {"method": "r²SCAN", "program": "our DFT code", "energy_above_hull_meV_per_atom": 55, "magnetic_order": "ferrimagnetic", "kind_of_order_is_decided_in_this_method": false}, "notes_on_the_results": {"notes": ["The remaining notes are on the crystal's structure and ground state.", "The crystal's relaxation moved far from the starting structure.", "Started from a learned potential's guess instead, DFT relaxes the crystal into another form, with space group C2/m and 14.94 Å³ per atom, which is 21 meV per atom lower, and which the energy above the hull doesn't count.", "The magnetic order is undecided, since the lowest states are too close to rank with confidence."]}, "run_times": {"this_property": ["Our DFT code, r²SCAN single point with Bader charges (13 atoms, 504 k-points, spin-polarised): 62 s on 16 vCPUs (AMD EPYC)."]}}